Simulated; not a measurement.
{"title": "V dissolved in β-W", "series": ["Guests in β-W, on the host's site", "V in elemental metals, on the host's site"], "method": "Plane-wave PAW DFT in our DFT code, in a neutral periodic cell of the ideal crystal, of fixed size, at 0 K, with no zero-point energy or spin–orbit coupling. The learned potential PET-OMat-S 1.0 proposed starting structures, and gives none of the values. r²SCAN relaxed them with quicker settings: a 2×2×2 k-mesh, a smearing of 0.2 eV, coarser grids, larger cores for a host's late metals, and plane waves that fade out around 390 eV. r²SCAN's energies are single points at those structures, on a 5×5×5 mesh (interpolated from a coarser one) with that cutoff at 390 eV and a search for lower electronic and magnetic states, and are extrapolated from a smearing of 0.1 eV to none. PBEsol, RPBE and optB86b-vdW gave single points on the coarse mesh, with spin only where r²SCAN has moments and with those structures stretched to each one's own lattice, and take r²SCAN's correction for the mesh.", "definitions": "A solution energy is that of putting one guest atom in the crystal, and is positive where that costs energy. The guest comes from body-centred cubic V. A removed host atom joins the host. A relaxation volume is by how much the defect would swell a free crystal, from the cell's pressure. The strain energy is roughly what that swelling would take off the solution energy, and hasn't been taken off. A route's highest saddle includes the making of any vacancy, and so is its activation energy in equilibrium, along its easiest direction. Routes and sites that aren't listed aren't compared, and may be lower.", "known_errors": "These solution energies haven't been checked against measurements. In metals, solutes' activation energies by vacancies were on average 6% off the measured ones, and their differences 74%. That misses our mark for the differences. In tests, a final mesh 1.6 times as dense moved 9 solution energies by 0.03 eV on average (0.9% of their size, and 0.06 eV at most). Cells of twice the size moved 15 solution energies by 0.05 eV on average (1.4% of their size, and 0.19 eV at most). VASP in our DFT code's place moved 9 solution energies by 0.01 eV on average (0.3% of their size, and 0.03 eV at most).", "host": {"name": "β-W", "structure": "A15 (the β phase)", "space_group": "Pm-3n (223)", "r²SCAN lattice constants, Å": [5.054, 5.054, 5.054], "r²SCAN bulk modulus, GPa": 314, "supercell": "128 sites, at least 14.29 Å from their images"}, "sites": {"on the W site": {"solution energy, eV": {"r²SCAN": -0.26, "PBEsol": -0.21, "RPBE": -0.23, "optB86b-vdW": -0.22}, "agreement": "r²SCAN, PBEsol, RPBE and optB86b-vdW put it from -0.26 to -0.21 eV, a spread of 19% of r²SCAN's value.", "in r²SCAN": {"guest's nearest atoms' distances, Å": {"W": [2.47, 2.47, 2.81, 2.81, 2.81, 2.81, 3.08, 3.09, 3.09, 3.09, 3.09, 3.09, 3.09, 3.09]}, "guest's Bader charge, e": 0.91, "guest's Bader volume, Å³": 10.2, "guest's moment, μB": 0.0, "relaxation volume, Å³": -2.5, "those distances in the perfect crystal, Å": {"W": [2.53, 2.53, 2.83, 2.83, 2.83, 2.83, 3.09, 3.09, 3.09, 3.09, 3.09, 3.09, 3.09, 3.09]}, "guest's distance from the site, Å": 0.0, "largest move of a host atom, Å": 0.06, "strain energy of the fixed cell, eV": 0.0, "atoms around the guest (x y z from it, Å)": "W -2.47 0.00 0.00; W 2.47 0.00 0.00; W -1.25 0.00 2.52; W 1.26 2.52 0.00; W -1.25 0.00 -2.52; W 1.26 -2.52 0.00; W -1.26 2.52 1.26; W -1.26 2.52 -1.26; W 1.26 1.26 2.52; W -1.26 -2.52 1.26; W 1.26 -1.26 2.52; W -1.26 -2.52 -1.26; W 1.26 -1.26 -2.52; W 1.26 1.26 -2.52", "each Wyckoff site's energy over the lowest, with the quicker settings, eV": [["2a", 0.07], ["6c", 0.0]]}}}, "compared": {"each route's highest saddle over the guest on its lowest site, eV": {"by vacancies": {"r²SCAN": 6.67, "PBEsol": 6.47, "RPBE": 6.18, "optB86b-vdW": 6.28}}}, "run_times": ["r²SCAN relaxation of the perfect supercell, in our DFT code (128 atoms): 149 s on 16 vCPUs (AMD EPYC).", "r²SCAN single points at the full cutoff, on the fine mesh with a search for lower electronic states, and on the coarse mesh, in our DFT code (128 atoms): 1,585 s on 16 vCPUs (AMD EPYC).", "single points in PBEsol, RPBE, optB86b-vdW, in our DFT code (128 atoms): 244 s on 8 vCPUs (AMD EPYC).", "relaxations of a reference crystal or molecule in each functional, in our DFT code, 6 runs (1 to 8 atoms): 4 to 27 s each on 8 vCPUs (AMD EPYC, Intel Xeon).", "a search for single sites' forms with the learned potential PET-OMat-S 1.0, which only proposes structures (128 atoms): 70 s on 4 vCPUs (Intel Xeon).", "r²SCAN relaxations of one site, in our DFT code (128 atoms): 943 s on 8 vCPUs (AMD EPYC 9755).", "r²SCAN single points at the full cutoff, on the fine mesh with a search for lower electronic states, and on the coarse mesh, in our DFT code (128 atoms): 46 s on one H100.", "single points in PBEsol, RPBE, optB86b-vdW, in our DFT code (128 atoms): 13 s on one H100."]}